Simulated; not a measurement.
{"formula": "SbTeI", "space_group": "C2/m", "property": "an insulator's gap by self-consistent GW, with excitons in the screening", "method": {"name": "QSGW with the vertex, starting from the crystal as relaxed in r²SCAN+rVV10", "program": "VASP 6.6.1; our DFT code", "as_run": ["QSGW with the vertex, by VASP on top of our DFT code's G₀W₀, on the structure that r²SCAN+rVV10 relaxed in our DFT code, without spin–orbit coupling or phonons. Starting from HSE06, the levels and orbitals are iterated in both G and the screening, first plainly and then with the attraction between electrons and holes in the screening."], "by_quantity": ["band gap, least direct gap: QSGW with the vertex"], "in_general": "Quasiparticle self-consistent GW, with a vertex that adds the attraction between electrons and holes to its screening, and so removes most of plain QSGW's excess. A like method missed measured gaps by 0.3 eV on average over 101 crystals (Großmann and colleagues, 2025). Spin–orbit coupling and phonons, which both narrow gaps, are left out. Our DFT code calculates the first step and VASP the further cycles. Our own scripts extrapolate the first step in plane waves and k-points, add the cycles' change, corrected for their coarse mesh, and interpolate onto denser bands.", "caveats": ["It is sometimes given in P-1, a subgroup of this structure's C2/m."]}, "notes": ["QSGW with the vertex, by VASP on top of our DFT code's G₀W₀, on the structure that r²SCAN+rVV10 relaxed in our DFT code, without spin–orbit coupling or phonons. Starting from HSE06, the levels and orbitals are iterated in both G and the screening, first plainly and then with the attraction between electrons and holes in the screening.", "The attraction between electrons and holes makes the electrons screen more strongly, and that is what narrows the gap."], "caution": "Some of these results are doubtful; see the notes after them.", "structure": {"cell": {"a": 13.865, "b": 4.25, "c": 9.355, "beta": 129.02}, "sites": [["Sb", "4i", 0.1322, 0, 0.2553], ["Te", "4i", 0.1761, 0, 0.5955], ["I", "4i", 0.4193, 0, 0.1359]], "relaxed_in": "r²SCAN+rVV10", "starting_structure": "a measured one from the Crystallography Open Database"}, "values": {"band_gap_by_QSGW_with_the_vertex_in_eV": 1.43, "least_direct_gap_by_QSGW_with_the_vertex_in_eV": 1.84}, "notes_on_the_results": {"notes": ["Band gap by QSGW with the vertex: 1.43 eV, indirect, from a point near k = (0, 0.15, 0) to a point near k = (0.27, 0, 0.38). The least direct gap is 1.84 eV, at a point near k = (0.34, 0, 0.35). Here k is in the reciprocal axes of the conventional cell.", "Between the two edge states HSE06 gives a gap of 1.19 eV, one step of GW from it gives 1.48, QSGW gives 1.57 and QSGW with the vertex gives 1.43.", "Spin–orbit coupling narrows r²SCAN's gap by 0.13 eV, which isn't included."], "on_the_method": {"caveats": ["The vertex's step is from 12 k-points, with 18 filled bands and 46 empty ones. The numerical error is about ±0.16 eV, its largest part from interpolating between the mesh's k-points."], "uncertainty_of_the_calculation": {"band gap": "0.16 eV"}}}, "run_times": {"this_calculation": ["Our DFT code, G₀W₀@HSE06 quasiparticle energies with their ground state (6 atoms, 24 k-points, 534 bands, 100 eV screening cutoff): 7.3 min on 16 vCPUs (AMD EPYC).", "Our DFT code, G₀W₀@HSE06 quasiparticle energies with their ground state (6 atoms, 80 k-points, 534 bands, 100 eV screening cutoff): 16 min on 60 vCPUs (AMD EPYC).", "Our DFT code, G₀W₀@r²SCAN quasiparticle energies with their ground state, 3 runs (6 atoms, 3 k-points): from 35 s (534 bands, 100 eV screening cutoff) to 2.8 min (1,085 bands, 165 eV screening cutoff) on 4 vCPUs (Intel Xeon), summing to 4.4 min.", "Our DFT code, G₀W₀@r²SCAN quasiparticle energies with their ground state (6 atoms, 3 k-points, 2,093 bands, 260 eV screening cutoff): 1.7 min on 16 vCPUs (AMD EPYC).", "Our DFT code, r²SCAN+rVV10 single point with band energies (6 atoms, 120 k-points, bands at 28 k-points): 36 s on 4 vCPUs (Intel Xeon).", "Our DFT code, r²SCAN single point, 2 runs (6 atoms): 11 s (48 k-points) and 19 s (200 k-points) on 4 vCPUs (Intel Xeon).", "Our DFT code, r²SCAN single point with band energies, 5 runs (6 atoms, 48 k-points): from 8 s (bands at 5 k-points) to 25 s (bands at 88 k-points) on 4 vCPUs (Intel Xeon), summing to 71 s.", "Our DFT code, r²SCAN+SOC single point with band energies (6 atoms, 48 k-points, with a search for the band edges over many further k-points): 2.2 min on 16 vCPUs (AMD EPYC)."]}}